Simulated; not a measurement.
{"material": "monolayer MoS₂ on Au(111)", "family": "contacts to monolayer semiconductors", "design": {"channel": "MoS2", "contact": "Au", "face": null}, "system": "monolayer MoS₂ on Au(111)", "channel": "MoS₂", "contact": "Au", "contact_structure": "fcc", "contact_face": "(111)", "method": "One unstrained sheet on a slab of the contact, relaxed in r²SCAN+rVV10 by our DFT code, with 0.1 eV of Gaussian smearing, from a structure that the learned potential PET-MAD had chosen and relaxed. The free sheet's HSE06 band edges, with spin–orbit shifts from r²SCAN in VASP, are placed by the electrostatic potential at the sheet's innermost atoms. The values are the cells' weighted mean.", "check_against_measurements": {"summary": "Against published spectra of 18 monolayers on clean conductors (such as those of Bruix et al.), hole barriers were 0.20 eV off (root mean square, and 0.64 at worst), and the change from one channel to another 0.13 eV off, while three monolayer transistors' electron barriers (Xing et al. and Liu et al.) were 0.16 to 0.63 eV under the calculated ones. The change from one contact to another is much less sure: in those spectra it was 0.23 eV off, no better than predicting no change (0.20), and in devices, mostly of thicker flakes that were calculated as one sheet, it was 0.34 eV off against 0.42, a gain that rests on one laboratory's series, with only 5 of 14 large calculated changes measured at half their size or more. One more measured contact gave no result, as its relaxation didn't settle. A later comparison, with one spectrum each of MoSSe, WSSe, PtTe₂, phosphorene, arsenene and PbI₂ (such as that of Sakano et al.), was worse: their hole barriers were 0.38 eV off (0.73 for phosphorene), and a change of channel 0.41 eV, against 0.73 for predicting none. Beyond those, only the dichalcogenides of Mo and W, PtSe₂, InSe and GaSe were compared. The other properties, the metallic compounds and most of the other contacts weren't.", "properties": {"electron barrier": {"bar": "missed, with an error of 0.23 eV in a change of contact in spectra, against 0.20 for predicting no change, though it met the bar in devices and, over all the spectra, for a change of channel", "least_change_taken_as_resolved": "0.45 eV"}, "hole barrier": {"bar": "missed, with an error of 0.23 eV in a change of contact in spectra, against 0.20 for predicting no change, though it met the bar in devices and, over all the spectra, for a change of channel", "least_change_taken_as_resolved": "0.45 eV"}}, "failed": {"a barrier's change between two contacts, against spectra": "an error in a change of 0.23 eV, against a bar of 0.40 and 0.20 for predicting no change, though it beat that against devices"}}, "limits": "This is an ideal, clean and static contact to an undoped sheet, unlike a metal that is evaporated straight onto one. The free sheet's edges are moved rigidly, which leaves out the contact's screening of the gap and the mixing of their states. Barriers read from transistors can be far lower. Only Fe, Co and Ni have spin, and no charge density wave is looked for. The sheet can shift one thin slab's work function by up to about 0.3 eV.", "definitions": "The electron barrier is the sheet's conduction edge less the Fermi level, and the hole barrier the Fermi level less its valence edge. The spacing is between the two facing planes of atoms. The work of separation parts the two without letting either relax.", "free_sheet": {"lattice_A": [3.172, 3.172], "ionisation_energy_eV": 6.305, "electron_affinity_eV": 4.228}, "values": {"electron_barrier_eV": 0.565, "hole_barrier_eV": 1.513, "work_function_of_slab_underside_eV": 5.247, "vacuum_level_change_on_adding_sheet_eV": -0.444, "rigid_work_of_separation_J_per_m2": 0.64, "spacing_between_outer_planes_A": 2.794}, "cells": [{"contact_thickness": "4 planes", "contact_strains": [0.0041, 0.0041], "area_A2": 139.44, "weight": 0.5, "values": {"electron_barrier_eV": 0.542, "hole_barrier_eV": 1.535, "work_function_of_slab_underside_eV": 5.277, "vacuum_level_change_on_adding_sheet_eV": -0.5, "rigid_work_of_separation_J_per_m2": 0.615, "spacing_between_outer_planes_A": 2.807}, "largest_force_eV_per_A": 0.003, "structure_from_learned_potential": {"cell_A": [[12.689, 0.0, 0.0], [-6.345, 10.989, 0.0], [0.0, 0.0, 27.364]], "symbols": ["Mo", "S", "S", "Mo", "S", "S", "Mo", "S", "S", "Mo", "S", "S", "Mo", "S", "S", "Mo", "S", "S", "Mo", "S", "S", "Mo", "S", "S", "Mo", "S", "S", "Mo", "S", "S", "Mo", "S", "S", "Mo", "S", "S", "Mo", "S", "S", "Mo", "S", "S", "Mo", "S", "S", "Mo", "S", "S", "Au", "Au", "Au", "Au", "Au", "Au", "Au", "Au", "Au", "Au", "Au", "Au", "Au", "Au", "Au", "Au", "Au", "Au", "Au", "Au", "Au", "Au", "Au", "Au", "Au", "Au", "Au", "Au", "Au", "Au", "Au", "Au", "Au", "Au", "Au", "Au", "Au", "Au", "Au", "Au", "Au", "Au", "Au", "Au", "Au", "Au", "Au", "Au", "Au", "Au", "Au", "Au", "Au", "Au", "Au", "Au", "Au", "Au", "Au", "Au", "Au", "Au", "Au", "Au", "Au", "Au", "Au", "Au", "Au", "Au", "Au", "Au", "Au", "Au", "Au", "Au"], "positions_A": [[3.074, 8.019, 18.803], [3.071, 9.85, 20.362], [3.081, 9.849, 17.244], [1.485, 10.767, 18.803], [1.486, 12.599, 20.362], [1.482, 12.606, 17.241], [-0.101, 13.515, 18.806], [-0.1, 15.348, 20.364], [-0.101, 15.351, 17.246], [-1.688, 16.26, 18.806], [-1.687, 18.093, 20.362], [-1.689, 18.086, 17.241], [6.244, 8.018, 18.803], [6.245, 9.852, 20.362], [6.245, 9.861, 17.244], [4.658, 10.766, 18.805], [4.656, 12.6, 20.362], [4.652, 12.594, 17.244], [3.07, 13.513, 18.803], [3.072, 15.345, 20.362], [3.079, 15.343, 17.242], [1.487, 16.263, 18.804], [1.485, 18.093, 20.364], [1.489, 18.094, 17.243], [9.415, 8.018, 18.804], [9.415, 9.852, 20.362], [9.411, 9.85, 17.242], [7.83, 10.768, 18.803], [7.83, 12.599, 20.362], [7.84, 12.601, 17.241], [6.245, 13.514, 18.803], [6.244, 15.346, 20.364], [6.244, 15.349, 17.244], [4.66, 16.26, 18.804], [4.658, 18.093, 20.363], [4.659, 18.093, 17.246], [12.589, 8.021, 18.804], [12.588, 9.852, 20.364], [12.588, 9.85, 17.244], [11.003, 10.764, 18.804], [11.003, 12.598, 20.364], [11.008, 12.598, 17.246], [9.418, 13.514, 18.805], [9.414, 15.346, 20.364], [9.414, 15.344, 17.246], [7.828, 16.262, 18.804], [7.831, 18.095, 20.362], [7.832, 18.101, 17.242], [-3.66, 9.832, 14.281], [-3.34, 6.936, 14.245], [-1.001, 8.679, 14.245], [1.334, 10.402, 14.241], [-0.663, 5.782, 14.246], [1.666, 7.507, 14.28], [3.999, 9.258, 14.259], [-0.336, 2.898, 14.242], [2.02, 4.62, 14.253], [4.344, 6.378, 14.264], [6.689, 8.097, 14.242], [0.0, -0.012, 14.258], [2.324, 1.725, 14.263], [4.676, 3.47, 14.252], [7.002, 5.194, 14.252], [5.008, 0.593, 14.254], [7.362, 2.303, 14.263], [9.679, 4.056, 14.281], [10.029, 1.161, 14.259], [1.67, 0.193, 11.847], [-4.341, 8.29, 11.847], [-2.004, 10.025, 11.847], [6.678, 0.771, 11.847], [-1.67, 7.133, 11.847], [0.668, 8.868, 11.847], [3.005, 10.604, 11.847], [-1.336, 4.241, 11.847], [1.002, 5.977, 11.847], [3.339, 7.712, 11.847], [5.677, 9.447, 11.847], [11.687, 1.35, 11.847], [1.336, 3.085, 11.847], [3.673, 4.82, 11.847], [6.011, 6.555, 11.847], [4.007, 1.928, 11.847], [6.345, 3.663, 11.847], [8.682, 5.398, 11.847], [9.016, 2.506, 11.847], [0.668, 1.542, 9.445], [-5.343, 9.64, 9.445], [3.339, 0.386, 9.445], [5.677, 2.121, 9.445], [-2.671, 8.483, 9.445], [-0.334, 10.218, 9.445], [8.348, 0.964, 9.445], [-2.338, 5.591, 9.445], [0.0, 7.326, 9.445], [2.338, 9.061, 9.445], [4.675, 10.796, 9.445], [10.686, 2.699, 9.445], [0.334, 4.434, 9.445], [2.671, 6.169, 9.445], [5.009, 7.904, 9.445], [3.005, 3.278, 9.445], [5.343, 5.013, 9.445], [7.68, 6.748, 9.445], [8.014, 3.856, 9.445], [-0.334, 2.892, 7.0], [0.0, 0.0, 7.0], [2.338, 1.735, 7.0], [4.675, 3.47, 7.0], [-3.673, 9.832, 7.0], [5.009, 0.578, 7.0], [7.346, 2.314, 7.0], [-3.339, 6.94, 7.0], [-1.002, 8.676, 7.0], [1.336, 10.411, 7.0], [10.018, 1.157, 7.0], [9.684, 4.049, 7.0], [-0.668, 5.784, 7.0], [1.67, 7.519, 7.0], [4.007, 9.254, 7.0], [2.004, 4.627, 7.0], [4.341, 6.362, 7.0], [6.678, 8.097, 7.0], [7.012, 5.205, 7.0]]}, "structure_after_dft": {"cell_A": [[12.689, 0.0, 0.0], [-6.345, 10.989, 0.0], [0.0, 0.0, 27.364]], "symbols": ["Mo", "S", "S", "Mo", "S", "S", "Mo", "S", "S", "Mo", "S", "S", "Mo", "S", "S", "Mo", "S", "S", "Mo", "S", "S", "Mo", "S", "S", "Mo", "S", "S", "Mo", "S", "S", "Mo", "S", "S", "Mo", "S", "S", "Mo", "S", "S", "Mo", "S", "S", "Mo", "S", "S", "Mo", "S", "S", "Au", "Au", "Au", "Au", "Au", "Au", "Au", "Au", "Au", "Au", "Au", "Au", "Au", "Au", "Au", "Au", "Au", "Au", "Au", "Au", "Au", "Au", "Au", "Au", "Au", "Au", "Au", "Au", "Au", "Au", "Au", "Au", "Au", "Au", "Au", "Au", "Au", "Au", "Au", "Au", "Au", "Au", "Au", "Au", "Au", "Au", "Au", "Au", "Au", "Au", "Au", "Au", "Au", "Au", "Au", "Au", "Au", "Au", "Au", "Au", "Au", "Au", "Au", "Au", "Au", "Au", "Au", "Au", "Au", "Au", "Au", "Au", "Au", "Au", "Au", "Au"], "positions_A": [[3.074, 8.019, 18.644], [3.071, 9.851, 20.201], [3.086, 9.846, 17.085], [1.488, 10.769, 18.642], [1.485, 12.599, 20.2], [1.479, 12.611, 17.082], [-0.101, 13.517, 18.646], [-0.097, 15.349, 20.202], [-0.099, 15.353, 17.086], [-1.688, 16.26, 18.646], [-1.685, 18.092, 20.2], [-1.692, 18.081, 17.081], [6.243, 8.021, 18.643], [6.247, 9.851, 20.202], [6.244, 9.865, 17.085], [4.659, 10.768, 18.648], [4.659, 12.601, 20.201], [4.647, 12.591, 17.085], [3.07, 13.515, 18.644], [3.073, 15.345, 20.201], [3.082, 15.34, 17.079], [1.49, 16.262, 18.644], [1.484, 18.094, 20.2], [1.49, 18.095, 17.086], [9.416, 8.021, 18.646], [9.416, 9.853, 20.201], [9.408, 9.849, 17.079], [7.832, 10.77, 18.644], [7.832, 12.601, 20.2], [7.845, 12.6, 17.082], [6.245, 13.513, 18.642], [6.246, 15.344, 20.2], [6.242, 15.349, 17.086], [4.659, 16.261, 18.646], [4.659, 18.094, 20.204], [4.659, 18.093, 17.089], [12.591, 8.021, 18.646], [12.592, 9.854, 20.2], [12.588, 9.847, 17.086], [11.002, 10.764, 18.644], [11.004, 12.596, 20.202], [11.009, 12.594, 17.085], [9.42, 13.515, 18.646], [9.414, 15.347, 20.202], [9.411, 15.345, 17.085], [7.829, 16.266, 18.644], [7.833, 18.095, 20.201], [7.833, 18.105, 17.079], [-3.652, 9.832, 14.324], [-3.341, 6.932, 14.258], [-1.006, 8.684, 14.259], [1.325, 10.396, 14.246], [-0.661, 5.786, 14.258], [1.66, 7.499, 14.321], [3.99, 9.267, 14.275], [-0.34, 2.911, 14.248], [2.032, 4.613, 14.27], [4.347, 6.396, 14.296], [6.697, 8.096, 14.247], [-0.004, -0.021, 14.273], [2.306, 1.722, 14.291], [4.676, 3.471, 14.252], [6.988, 5.19, 14.268], [5.006, 0.609, 14.272], [7.372, 2.292, 14.292], [9.671, 4.065, 14.324], [10.039, 1.164, 14.277], [1.67, 0.193, 11.906], [-4.341, 8.29, 11.906], [-2.004, 10.025, 11.906], [6.678, 0.771, 11.906], [-1.67, 7.133, 11.906], [0.668, 8.868, 11.906], [3.005, 10.604, 11.906], [-1.336, 4.241, 11.906], [1.002, 5.977, 11.906], [3.339, 7.712, 11.906], [5.677, 9.447, 11.906], [11.687, 1.35, 11.906], [1.336, 3.085, 11.906], [3.673, 4.82, 11.906], [6.011, 6.555, 11.906], [4.007, 1.928, 11.906], [6.345, 3.663, 11.906], [8.682, 5.398, 11.906], [9.016, 2.506, 11.906], [0.668, 1.542, 9.57], [-5.343, 9.64, 9.57], [3.339, 0.386, 9.57], [5.677, 2.121, 9.57], [-2.671, 8.483, 9.57], [-0.334, 10.218, 9.57], [8.348, 0.964, 9.57], [-2.338, 5.591, 9.57], [0.0, 7.326, 9.57], [2.338, 9.061, 9.57], [4.675, 10.796, 9.57], [10.686, 2.699, 9.57], [0.334, 4.434, 9.57], [2.671, 6.169, 9.57], [5.009, 7.904, 9.57], [3.005, 3.278, 9.57], [5.343, 5.013, 9.57], [7.68, 6.748, 9.57], [8.014, 3.856, 9.57], [-0.334, 2.892, 7.193], [0.0, 0.0, 7.193], [2.338, 1.735, 7.193], [4.675, 3.47, 7.193], [-3.673, 9.832, 7.193], [5.009, 0.578, 7.193], [7.346, 2.314, 7.193], [-3.339, 6.94, 7.193], [-1.002, 8.676, 7.193], [1.336, 10.411, 7.193], [10.018, 1.157, 7.193], [9.684, 4.049, 7.193], [-0.668, 5.784, 7.193], [1.67, 7.519, 7.193], [4.007, 9.254, 7.193], [2.004, 4.627, 7.193], [4.341, 6.362, 7.193], [6.678, 8.097, 7.193], [7.012, 5.205, 7.193]]}}, {"contact_thickness": "5 planes", "contact_strains": [0.0041, 0.0041], "area_A2": 139.44, "weight": 0.5, "values": {"electron_barrier_eV": 0.587, "hole_barrier_eV": 1.491, "work_function_of_slab_underside_eV": 5.217, "vacuum_level_change_on_adding_sheet_eV": -0.388, "rigid_work_of_separation_J_per_m2": 0.665, "spacing_between_outer_planes_A": 2.78}, "largest_force_eV_per_A": 0.006, "structure_from_learned_potential": {"cell_A": [[12.689, 0.0, 0.0], [-6.345, 10.989, 0.0], [0.0, 0.0, 29.779]], "symbols": ["Mo", "S", "S", "Mo", "S", "S", "Mo", "S", "S", "Mo", "S", "S", "Mo", "S", "S", "Mo", "S", "S", "Mo", "S", "S", "Mo", "S", "S", "Mo", "S", "S", "Mo", "S", "S", "Mo", "S", "S", "Mo", "S", "S", "Mo", "S", "S", "Mo", "S", "S", "Mo", "S", "S", "Mo", "S", "S", "Au", "Au", "Au", "Au", "Au", "Au", "Au", "Au", "Au", "Au", "Au", "Au", "Au", "Au", "Au", "Au", "Au", "Au", "Au", "Au", "Au", "Au", "Au", "Au", "Au", "Au", "Au", "Au", "Au", "Au", "Au", "Au", "Au", "Au", "Au", "Au", "Au", "Au", "Au", "Au", "Au", "Au", "Au", "Au", "Au", "Au", "Au", "Au", "Au", "Au", "Au", "Au", "Au", "Au", "Au", "Au", "Au", "Au", "Au", "Au", "Au", "Au", "Au", "Au", "Au", "Au", "Au", "Au", "Au", "Au", "Au", "Au", "Au", "Au", "Au", "Au", "Au", "Au", "Au", "Au", "Au", "Au", "Au", "Au", "Au", "Au", "Au", "Au", "Au", "Au", "Au", "Au", "Au", "Au", "Au"], "positions_A": [[3.074, 8.019, 21.218], [3.072, 9.851, 22.778], [3.081, 9.849, 19.659], [1.486, 10.767, 21.218], [1.486, 12.6, 22.777], [1.482, 12.607, 19.657], [-0.1, 13.516, 21.221], [-0.1, 15.348, 22.779], [-0.1, 15.351, 19.661], [-1.687, 16.26, 21.221], [-1.687, 18.094, 22.778], [-1.688, 18.087, 19.657], [6.245, 8.019, 21.219], [6.245, 9.852, 22.778], [6.245, 9.861, 19.66], [4.658, 10.767, 21.221], [4.657, 12.6, 22.777], [4.652, 12.595, 19.659], [3.071, 13.513, 21.218], [3.073, 15.345, 22.777], [3.079, 15.344, 19.657], [1.488, 16.263, 21.219], [1.485, 18.094, 22.779], [1.49, 18.094, 19.659], [9.415, 8.019, 21.22], [9.415, 9.852, 22.778], [9.412, 9.85, 19.658], [7.831, 10.769, 21.219], [7.83, 12.599, 22.778], [7.84, 12.602, 19.657], [6.245, 13.515, 21.219], [6.245, 15.346, 22.779], [6.245, 15.349, 19.659], [4.66, 16.26, 21.22], [4.658, 18.094, 22.778], [4.66, 18.094, 19.662], [12.589, 8.022, 21.22], [12.589, 9.852, 22.779], [12.588, 9.85, 19.659], [11.004, 10.765, 21.22], [11.004, 12.598, 22.779], [11.008, 12.598, 19.662], [9.418, 13.514, 21.221], [9.415, 15.347, 22.779], [9.415, 15.344, 19.661], [7.829, 16.262, 21.22], [7.831, 18.095, 22.777], [7.832, 18.102, 19.657], [-3.659, 9.832, 16.689], [-3.34, 6.936, 16.654], [-1.0, 8.679, 16.654], [1.334, 10.402, 16.649], [-0.662, 5.782, 16.655], [1.667, 7.506, 16.688], [3.999, 9.258, 16.668], [-0.336, 2.898, 16.65], [2.021, 4.62, 16.662], [4.345, 6.378, 16.673], [6.69, 8.097, 16.65], [0.001, -0.013, 16.666], [2.324, 1.725, 16.672], [4.676, 3.469, 16.66], [7.002, 5.194, 16.661], [5.009, 0.593, 16.663], [7.363, 2.302, 16.672], [9.679, 4.056, 16.69], [10.03, 1.161, 16.668], [1.67, 0.193, 14.251], [-4.341, 8.29, 14.251], [-2.004, 10.025, 14.251], [6.678, 0.771, 14.251], [-1.67, 7.133, 14.251], [0.668, 8.868, 14.251], [3.005, 10.604, 14.251], [-1.336, 4.241, 14.251], [1.002, 5.977, 14.251], [3.339, 7.712, 14.251], [5.677, 9.447, 14.251], [11.687, 1.35, 14.251], [1.336, 3.085, 14.251], [3.673, 4.82, 14.251], [6.011, 6.555, 14.251], [4.007, 1.928, 14.251], [6.345, 3.663, 14.251], [8.682, 5.398, 14.251], [9.016, 2.506, 14.251], [0.668, 1.542, 11.854], [-5.343, 9.64, 11.854], [3.339, 0.386, 11.854], [5.677, 2.121, 11.854], [-2.671, 8.483, 11.854], [-0.334, 10.218, 11.854], [8.348, 0.964, 11.854], [-2.338, 5.591, 11.854], [0.0, 7.326, 11.854], [2.338, 9.061, 11.854], [4.675, 10.796, 11.854], [10.686, 2.699, 11.854], [0.334, 4.434, 11.854], [2.671, 6.169, 11.854], [5.009, 7.904, 11.854], [3.005, 3.278, 11.854], [5.343, 5.013, 11.854], [7.68, 6.748, 11.854], [8.014, 3.856, 11.854], [-0.334, 2.892, 9.449], [0.0, 0.0, 9.449], [2.338, 1.735, 9.449], [4.675, 3.47, 9.449], [-3.673, 9.832, 9.449], [5.009, 0.578, 9.449], [7.346, 2.314, 9.449], [-3.339, 6.94, 9.449], [-1.002, 8.676, 9.449], [1.336, 10.411, 9.449], [10.018, 1.157, 9.449], [9.684, 4.049, 9.449], [-0.668, 5.784, 9.449], [1.67, 7.519, 9.449], [4.007, 9.254, 9.449], [2.004, 4.627, 9.449], [4.341, 6.362, 9.449], [6.678, 8.097, 9.449], [7.012, 5.205, 9.449], [-1.336, 4.241, 7.0], [11.687, 1.35, 7.0], [1.336, 3.085, 7.0], [3.673, 4.82, 7.0], [1.67, 0.193, 7.0], [4.007, 1.928, 7.0], [6.345, 3.663, 7.0], [-4.341, 8.29, 7.0], [-2.004, 10.025, 7.0], [6.678, 0.771, 7.0], [9.016, 2.506, 7.0], [8.682, 5.398, 7.0], [-1.67, 7.133, 7.0], [0.668, 8.868, 7.0], [3.005, 10.604, 7.0], [1.002, 5.977, 7.0], [3.339, 7.712, 7.0], [5.677, 9.447, 7.0], [6.011, 6.555, 7.0]]}, "structure_after_dft": {"cell_A": [[12.689, 0.0, 0.0], [-6.345, 10.989, 0.0], [0.0, 0.0, 29.779]], "symbols": ["Mo", "S", "S", "Mo", "S", "S", "Mo", "S", "S", "Mo", "S", "S", "Mo", "S", "S", "Mo", "S", "S", "Mo", "S", "S", "Mo", "S", "S", "Mo", "S", "S", "Mo", "S", "S", "Mo", "S", "S", "Mo", "S", "S", "Mo", "S", "S", "Mo", "S", "S", "Mo", "S", "S", "Mo", "S", "S", "Au", "Au", "Au", "Au", "Au", "Au", "Au", "Au", "Au", "Au", "Au", "Au", "Au", "Au", "Au", "Au", "Au", "Au", "Au", "Au", "Au", "Au", "Au", "Au", "Au", "Au", "Au", "Au", "Au", "Au", "Au", "Au", "Au", "Au", "Au", "Au", "Au", "Au", "Au", "Au", "Au", "Au", "Au", "Au", "Au", "Au", "Au", "Au", "Au", "Au", "Au", "Au", "Au", "Au", "Au", "Au", "Au", "Au", "Au", "Au", "Au", "Au", "Au", "Au", "Au", "Au", "Au", "Au", "Au", "Au", "Au", "Au", "Au", "Au", "Au", "Au", "Au", "Au", "Au", "Au", "Au", "Au", "Au", "Au", "Au", "Au", "Au", "Au", "Au", "Au", "Au", "Au", "Au", "Au", "Au"], "positions_A": [[3.076, 8.02, 21.007], [3.072, 9.853, 22.565], [3.088, 9.847, 19.447], [1.489, 10.77, 21.005], [1.486, 12.6, 22.563], [1.48, 12.614, 19.444], [-0.1, 13.519, 21.009], [-0.096, 15.35, 22.566], [-0.097, 15.354, 19.448], [-1.686, 16.261, 21.008], [-1.683, 18.094, 22.563], [-1.691, 18.082, 19.444], [6.244, 8.022, 21.005], [6.248, 9.852, 22.565], [6.245, 9.868, 19.447], [4.66, 10.769, 21.011], [4.66, 12.602, 22.565], [4.647, 12.592, 19.447], [3.072, 13.516, 21.007], [3.074, 15.346, 22.565], [3.083, 15.341, 19.443], [1.492, 16.264, 21.007], [1.485, 18.096, 22.563], [1.492, 18.096, 19.449], [9.418, 8.022, 21.01], [9.417, 9.854, 22.565], [9.408, 9.85, 19.443], [7.833, 10.772, 21.007], [7.833, 12.603, 22.563], [7.847, 12.602, 19.444], [6.246, 13.514, 21.005], [6.247, 15.345, 22.563], [6.243, 15.351, 19.449], [4.66, 16.263, 21.01], [4.66, 18.095, 22.568], [4.66, 18.094, 19.452], [12.592, 8.022, 21.01], [12.593, 9.855, 22.563], [12.589, 9.848, 19.449], [11.003, 10.766, 21.007], [11.006, 12.597, 22.565], [11.011, 12.595, 19.448], [9.422, 13.516, 21.008], [9.415, 15.348, 22.565], [9.412, 15.346, 19.448], [7.83, 16.267, 21.007], [7.834, 18.096, 22.565], [7.834, 18.107, 19.443], [-3.651, 9.832, 16.714], [-3.341, 6.932, 16.648], [-1.006, 8.684, 16.648], [1.324, 10.396, 16.634], [-0.66, 5.786, 16.648], [1.659, 7.498, 16.712], [3.988, 9.268, 16.666], [-0.34, 2.913, 16.636], [2.034, 4.612, 16.66], [4.348, 6.398, 16.686], [6.699, 8.095, 16.635], [-0.004, -0.022, 16.663], [2.304, 1.722, 16.682], [4.676, 3.471, 16.642], [6.986, 5.189, 16.658], [5.006, 0.611, 16.662], [7.373, 2.29, 16.683], [9.671, 4.066, 16.714], [10.041, 1.165, 16.667], [1.67, 0.193, 14.294], [-4.341, 8.29, 14.294], [-2.004, 10.025, 14.294], [6.678, 0.771, 14.294], [-1.67, 7.133, 14.294], [0.668, 8.868, 14.294], [3.005, 10.604, 14.294], [-1.336, 4.241, 14.294], [1.002, 5.977, 14.294], [3.339, 7.712, 14.294], [5.677, 9.447, 14.294], [11.687, 1.35, 14.294], [1.336, 3.085, 14.294], [3.673, 4.82, 14.294], [6.011, 6.555, 14.294], [4.007, 1.928, 14.294], [6.345, 3.663, 14.294], [8.682, 5.398, 14.294], [9.016, 2.506, 14.294], [0.668, 1.542, 11.954], [-5.343, 9.64, 11.954], [3.339, 0.386, 11.954], [5.677, 2.121, 11.954], [-2.671, 8.483, 11.954], [-0.334, 10.218, 11.954], [8.348, 0.964, 11.954], [-2.338, 5.591, 11.954], [0.0, 7.326, 11.954], [2.338, 9.061, 11.954], [4.675, 10.796, 11.954], [10.686, 2.699, 11.954], [0.334, 4.434, 11.954], [2.671, 6.169, 11.954], [5.009, 7.904, 11.954], [3.005, 3.278, 11.954], [5.343, 5.013, 11.954], [7.68, 6.748, 11.954], [8.014, 3.856, 11.954], [-0.334, 2.892, 9.612], [0.0, 0.0, 9.612], [2.338, 1.735, 9.612], [4.675, 3.47, 9.612], [-3.673, 9.832, 9.612], [5.009, 0.578, 9.612], [7.346, 2.314, 9.612], [-3.339, 6.94, 9.612], [-1.002, 8.676, 9.612], [1.336, 10.411, 9.612], [10.018, 1.157, 9.612], [9.684, 4.049, 9.612], [-0.668, 5.784, 9.612], [1.67, 7.519, 9.612], [4.007, 9.254, 9.612], [2.004, 4.627, 9.612], [4.341, 6.362, 9.612], [6.678, 8.097, 9.612], [7.012, 5.205, 9.612], [-1.336, 4.241, 7.229], [11.687, 1.35, 7.229], [1.336, 3.085, 7.229], [3.673, 4.82, 7.229], [1.67, 0.193, 7.229], [4.007, 1.928, 7.229], [6.345, 3.663, 7.229], [-4.341, 8.29, 7.229], [-2.004, 10.025, 7.229], [6.678, 0.771, 7.229], [9.016, 2.506, 7.229], [8.682, 5.398, 7.229], [-1.67, 7.133, 7.229], [0.668, 8.868, 7.229], [3.005, 10.604, 7.229], [1.002, 5.977, 7.229], [3.339, 7.712, 7.229], [5.677, 9.447, 7.229], [6.011, 6.555, 7.229]]}}], "run_times": ["starting structure from the learned potential PET-MAD, 2 runs (124 to 143 atoms): 28 to 32 s each on 16 vCPUs (AMD EPYC, Intel Xeon).", "r²SCAN+rVV10 relaxation in our DFT code, 2 runs (124 to 143 atoms): 1,059 to 1,230 s each on 60 vCPUs (AMD EPYC).", "r²SCAN+rVV10 single point in our DFT code, 2 runs (124 to 143 atoms): 412 to 665 s each on 60 vCPUs (AMD EPYC).", "r²SCAN+rVV10 single points on the whole and its two parts in our DFT code, 2 runs (124 to 143 atoms): 323 to 513 s each on 60 vCPUs (AMD EPYC)."]}